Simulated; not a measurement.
{"material": "amorphous PYO₄ on InGaAs₂", "family": "amorphous insulators on silicon, germanium and other cubic channels", "design": {"channel": "InGaAs2", "host": "P", "guest": "Y", "share": 0.5, "nitrogen": 0}, "what": "band alignment of amorphous PYO₄ and InGaAs₂(001), as the mean of 10 stacks", "method": "A stack is periodic, with two abrupt interfaces on InGaAs₂(001), and has no native oxide, interlayer, hydrogen or fixed charge. Both of the channel's faces end in Ga and In. The insulator has just enough extra anions to take the electrons of the faces' cut bonds. The channel is an unstrained, ordered cell of eight atoms, and not a random alloy. The insulator was melted and quenched between the faces by the learned potential PET-MAD, with every mass set to 25 u, under restraints that keep the channel whole, its back bonds free of anions, the anions apart and the film unpolarised. Then r²SCAN relaxed it for up to about eight steps at one k-point, with the channel's inner planes held, and lined up the two sides by the potentials at their atoms. The insulator's edges are medians over 6 cells of the glass alone, which PET-MAD quenched and r²SCAN relaxed. They are from PBE0 with 1/ε∞ of exact exchange, in one snapshot of PET-MAD's zero-point and 300 K vibrations. The channel's edges are HSE06's at r²SCAN's lattice, with the valence edge raised as spin–orbit coupling raises r²SCAN's. The code is our DFT code, but for the channel's lattice and spin–orbit shift and the glass's ε∞, which are VASP's. The optical permittivity is from r²SCAN in VASP.", "check_against_measurements": {"summary": "This method failed its check, against internal photoemission from one group on 12 channels and photoemission from seven groups on silicon. Between channels, a change in the insulator's conduction edge over the channel's valence edge was 0.68 eV off (root mean square), where 0.5 was allowed and predicting no change gives 0.70. A change of insulator was 0.69 eV off for electrons, against 0.64, and 0.87 for holes, against 0.92. Without silica, both were about twice as far off as predicting no change. Against internal photoemission, the conduction edges of insulators other than silica lay 0.5 eV too low on silicon, on average, and 0.5 eV too high on germanium. Barriers for holes were 0.7 eV too high on average, and Al₂O₃'s and HfO₂'s on silicon 0.9 to 2.3 eV too high. Nine of the alloy channels weren't compared, SiGe among them. The channel's gap, which the barrier for electrons subtracts, is unchecked, as are the density, the permittivity and the bonds.", "properties": {}}, "caveats": ["The potential feels no long-range field, and it sets where the ions near the interface end up, and so the interface's dipole. Melting eight pairs again in r²SCAN moved their mean barriers by up to 0.7 eV, and the standard errors leave that out.", "A stack has a gap if r²SCAN gives it over 0.3 eV at its one k-point. The others are averaged in, and the mean is unsound if they are the majority.", "By our own rule, a cell is partly crystallised if its cations' strongest Bragg peak is over half a perfect crystal's. Glassy ones have 0.15 to 0.4 of it, and some lie between.", "The hybrid's gaps of these glasses can miss those of real films by about 2 eV either way. Silica's is 9.9 eV against a measured 8.9 (Afanas'ev and Stesmans, 2000)."], "percent_of_stacks_with_a_gap": 100.0, "channel_gap_ev": 0.52, "values": {"electron_barrier_ev": 4.321, "hole_barrier_ev": 3.231, "insulator_gap_ev": 8.072, "density_g_cm3": 3.632, "optical_permittivity": 2.812}, "standard_errors_of_sampling": {"electron_barrier_ev": 0.188, "hole_barrier_ev": 0.151, "insulator_gap_ev": 0.156, "density_g_cm3": 0.028, "optical_permittivity": 0.025}, "standard_deviation_between_stacks_ev": 0.389, "with_the_glass_edges_from": {"r2scan": {"electron_barrier_ev": 3.364, "hole_barrier_ev": 1.529}, "hse06": {"electron_barrier_ev": 3.69, "hole_barrier_ev": 2.325}, "dielectric_dependent_pbe0_at_rest": {"electron_barrier_ev": 4.407, "hole_barrier_ev": 3.414}}, "partly_crystallised_but_counted_with_the_rest": {"stacks": "0 of 10", "cells_of_the_glass": "0 of 6"}, "definitions": "The barrier for holes is the channel's valence edge less the insulator's, and that for electrons is the insulator's conduction edge less the channel's. By our own rule, the glass's valence edge passes over one filled level for every 20 anions, which in oxides usually puts it 0.2 to 0.7 eV under the highest, and with nitrogen can put it further. Its conduction edge passes over up to as many empty levels that are spread over fewer than ten atoms.", "run_times": ["r²SCAN and HSE06 on the channel's crystal in our DFT code (8 atoms): 279 s on 16 vCPUs (AMD EPYC).", "melt, quench and vibrations of the glass with PET-MAD, 6 runs (102 atoms): 1,425 to 1,885 s each on 4 vCPUs (Intel Xeon).", "r²SCAN relaxation of the glass in our DFT code, 6 runs (102 atoms): 264 to 601 s each on 16 vCPUs (AMD EPYC, Intel Xeon).", "levels of the glass in our DFT code, once with HSE06 and twice with dielectric-dependent PBE0, 6 runs (102 atoms): 169 to 308 s each on 16 vCPUs (AMD EPYC).", "melt and quench of the insulator on the channel with PET-MAD, 10 runs (244 atoms): 565 to 1,454 s each on 16 vCPUs (AMD EPYC, Intel Xeon).", "r²SCAN relaxation of the stack in our DFT code, 10 runs (244 atoms): 265 to 715 s each on 16 vCPUs (AMD EPYC, Intel Xeon)."]}